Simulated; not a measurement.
{"formula": "BaTi(AsO4)2", "space_group": "P-3", "property": "spin–orbit splittings at the band edges", "method": {"name": "r²SCAN with spin–orbit coupling", "program": "dft", "known_error": "In our tests on 11 semiconductors with no atom heavier than tellurium, r²SCAN's split-off energies were typically 5% under the measured ones (in Carrier and Wei, arXiv:cond-mat/0403409), while its gaps are usually too narrow, and its spin splittings have had only one test against measurement (Sakano et al., arXiv:1205.3005)."}, "notes": ["The bands, and so the gap, were made self-consistent with spin–orbit coupling, with no atom moved.", "The crystal has an inversion, which with time reversal keeps every level twofold, so no band's spins are split.", "The remaining notes are on the crystal's structure and ground state.", "In a wide-gap oxide of Ti, V, Nb, Ta, Mo or W, the gap in r²SCAN is typically 0 to 15% below the measured edge of absorption, by our tests."], "structure": {"cell": {"a": 5.104, "c": 7.653}, "sites": [["Ba", "1a", 0, 0, 0], ["Ti", "1b", 0, 0, 0.5], ["As", "2d", "1/3", "2/3", 0.2773], ["O", "2d", "1/3", "2/3", 0.0606], ["O", "6g", 0.0527, 0.3257, 0.3464]], "relaxed_in": "r²SCAN", "starting_structure": "a calculated one from the Alexandria database"}, "values": {"r²SCAN_gap_without_the_coupling_eV": 3.3, "r²SCAN_gap_with_the_coupling_eV": 3.29, "valence_top_at": "A", "conduction_bottom_at": "M", "valence_spin_splitting_meV": 0, "valence_spin_splitting_coefficient_α_eV_Å": 0, "conduction_spin_splitting_meV": 0, "conduction_spin_splitting_coefficient_α_eV_Å": 0}, "ground_state": {"method": "r²SCAN", "program": "dft", "energy_above_hull_meV_per_atom": 14, "magnetic_order": "none"}, "notes_on_the_results": {"notes": ["Without the coupling, neither edge is a threefold level that lies clear of the other bands, so no split-off energy is given.", "The remaining notes are on the crystal's structure and ground state.", "The crystal lies 14 meV per atom above another structure of this formula, one from the Materials Project in space group C2/m."]}, "run_times": {"this_property": ["r²SCAN+SOC single point with band energies (12 atoms, 75 k-points, with a search for the band edges over many further k-points): 11 s on 16 vCPUs (Intel Xeon)."]}}